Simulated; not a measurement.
{"formula": "Ag3NbS4", "space_group": "P-43m", "property": "piezoelectric response", "method": {"name": "r²SCAN+rVV10, from the Berry phases and stresses of strained cells, the Born charges and the vibrations at Γ, at 0 K, with the response to a field in r²SCAN", "program": "dft", "known_error": "In our tests of r²SCAN on three crystals like wurtzite, d₃₃ was 2 to 20% from the measured one, and a soft crystal's coefficients, or those whose electrons' and atoms' parts largely cancel, can be much further off."}, "notes": ["The coefficients are the independent ones of one domain, in Voigt's notation, with x along a and y in the plane of a and b. e is for a held strain, and d for a free crystal. Both change sign in the inverted crystal.", "The remaining notes are on the crystal's structure and ground state.", "r²SCAN+rVV10 puts Cu's and Ag's filled d levels too high, so such a compound's gap is typically 0.6 to 1.1 eV too narrow, and can close."], "caution": "Some of these results are doubtful; see the notes after them.", "values": {"largest_longitudinal_e_C_per_m2": 0.04, "largest_longitudinal_d_pC_per_N": 2.9, "largest_shear_d_pC_per_N": 5.0, "size_of_hydrostatic_d_pC_per_N": 0.0, "largest_longitudinal_g_mV_m_per_N": 62.9, "largest_thickness_coupling_k2_percent": 0.1, "largest_shear_thickness_coupling_k2_percent": 0.3, "largest_clamped_film_e31f_C_per_m2": 0.05, "largest_harvesting_figure_GPa": 0.06, "e_C_per_m2": {"e14": -0.03}, "d_pC_per_N": {"d14": -5.0}, "elastic_constants_GPa": {"C11": 59.4, "C12": 10.6, "C44": 6.4}}, "structure": {"cell": {"a": 5.988}, "sites": [["Ag", "3c", 0, 0.5, 0.5], ["Nb", "1b", 0.5, 0.5, 0.5], ["S", "4e", 0.2741, 0.2741, 0.2741]], "relaxed_in": "r²SCAN+rVV10", "starting_structure": "a calculated one, made by putting other elements into a structure from the Materials Project or the Crystallography Open Database and relaxing it with the learned potential PET-OMat"}, "ground_state": {"method": "r²SCAN+rVV10", "program": "dft", "energy_above_hull_meV_per_atom": 41, "magnetic_order": "none"}, "notes_on_the_results": {"notes": ["The longitudinal e is largest in size along [111], at −0.04 C/m². Of that, +0.08 comes from the electrons with the atoms held, and −0.12 from the atoms' shifts, to which the vibration at 386 cm⁻¹ (65% S and 34% Nb, by kinetic energy) gives −0.20.", "A plate's most nearly longitudinal thickness vibration has a coupling k² of up to 0.1%, with the plate's normal along [111]. Along it, the static permittivity with the cell held is 5.2, and the stiffness against stretching is 35 GPa. A shear thickness vibration's k² is up to 0.3%, with the normal along [110]. Its motion is along (x, y, z) = (0.00, 0.00, 1.00), with an e of 0.03 C/m² in size and a stiffness at zero field of 6.4 GPa. The static permittivity along that normal is 5.2.", "In a film that its substrate holds in the plane, the transverse coefficient e₃₁,f, which is the charge on its faces for a stretch in the plane, is up to 0.05 C/m² in size, with the film's normal along (x, y, z) = (0.38, 0.38, 0.84). With that normal, e₃₁,f is +0.05 C/m² for a stretch along (x, y, z) = (0.71, −0.71, 0.00), against +0.02 for one across that. Of the +0.05, −0.11 comes from the electrons with the atoms held, and +0.16 from the atoms' shifts, to which the vibration at 386 cm⁻¹ (65% S and 34% Nb, by kinetic energy) gives +0.30. The harvesting figure e₃₁,f²/ε is up to 0.06 GPa, with the normal along (x, y, z) = (0.38, 0.38, 0.84), where the film's relative permittivity is 5.2.", "In size, the largest longitudinal d is 2.9 pC/N, along [111]. The largest voltage coefficient g of a plate with electrodes on its faces, which is d over the free crystal's permittivity, both along its normal, is 62.9 mV m/N, along [111]. The largest shear coefficient of any cut is 5.0 pC/N in size, with the field along [001], and the shear in the plane normal to the field. The crystal isn't polar, so an equal pressure on all sides gives no polarisation.", "No total e here reaches 0.1 C/m², and two programs' values can differ by 0.02 C/m², so e and the figures that follow from it are rough."]}, "run_times": {"this_property": ["r²SCAN+rVV10 finite-difference Γ-point phonons with their ground state (8 atoms, 5×5×5 k-mesh): 62 s on 16 vCPUs (Intel Xeon).", "r²SCAN DFPT permittivity and Born charges with their ground state (8 atoms, 5×5×5 k-mesh, further k-points of its own for the field's response): 23 s on 4 vCPUs (AMD EPYC).", "r²SCAN+rVV10 single point with Berry-phase polarisation, 3 runs (8 atoms, 5×5×5 k-mesh): 15 to 22 s each on 4 vCPUs (Intel Xeon), summing to 57 s.", "Together these used 22 vCPU-minutes."]}}